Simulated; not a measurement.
{"step": "chd* → cyclo[CH2CHCHCHCHCH]* + H*", "covered_by": "Me-amd*, 4 in the cell, or 2.5 a nm²", "abbreviations": {"Me-amd": "N,N'-dimethylacetamidinate, C4H9N2", "chd": "1,3-cyclohexadiene, C6H8"}, "face": "Rh(111)", "about": "Part of a network of reactions for the thermal atomic layer deposition of Rh on itself. The slab was cut from the crystal at rev-vdW-DF2's lattice (a = 3.811 Å), and is 6.6 Å thick, with its lowest 50% of atoms held. In rev-vdW-DF2's tests of this slab with Cl, CO and an adatom, a finer k-mesh than the energies' moved an energy of adsorption by up to 0.01 eV (0.6%), a wider cell (where the site was the same) by 0.04 eV (2.1%), and more held layers by 0.06 eV (3.0%), where the percentages are of those energies' mean size. The clean slab has no moment in rev-vdW-DF2, but r²SCAN+rVV10 has a magnetic state that is 3 meV an atom lower, which isn't used.", "method": "Plane-wave PAW DFT in our DFT code. rev-vdW-DF2 made the structures and vibrations, from starts that learned potentials proposed, and r²SCAN+rVV10, optB88-vdW and RPBE are single points on those structures. optB88-vdW is close kin to rev-vdW-DF2, so their agreement shows little. RPBE has no dispersion, so it binds large fragments too weakly, to the slab and to each other. A star marks what is adsorbed. Energies are electronic, with no zero-point energy unless they say so. PET-MAD ran with D3 dispersion. The slab is Rh100, with its lowest 50 atoms held, in a cell of 1.57 nm² by 25 Å, with a dipole correction. Its k-mesh is 2×2 shifted for structures and 3×3 for energies, which are extrapolated from a Gaussian smearing of 0.2 eV. Each energy had a search for lower electronic states. rev-vdW-DF2's also tested for a magnet, and the other methods have spin only where it found one. In a bond or a structure the slab's atoms are marked (s) and the layer's (l), and z is from the slab's highest atom under the layer alone. Atoms count as bonded within 1.22 times the sum of their covalent radii plus 0.1 Å, and hollows of different stacking aren't told apart. Wavenumbers are with the slab held still, so by the reduced mass the stretch of a bond to one of its atoms is too low, by up to about half where that atom is much the lighter. The layer is held still too, so the stretch of a heavy atom's bond to one of its light atoms can be several times too low. The layer's copies are spectators, and whatever the equation names is added to them. Every structure has that same count, which stay whole on the slab but are arranged anew, and its energy is taken against the layer alone, as its own search arranged it, which needn't be the lowest way. What is added can squeeze the spectators into the rest of a small cell, which can cost more than on a wide face at this coverage. Only a metal atom that is added, bare or in a complex, may bond to spectators, and not if one of its ligands is their like. Any other bond to one counts as another species, and so as another step. Whether such a layer would form, or last at a process's temperature, isn't tested here. Each reactant and product is at its lowest found, in a cell of its own with the whole layer.", "the_layer_alone_in_rev-vdW-DF2": {"copies_by_their_bonds": {"N to 1 Rh (×2)": 4}}, "search": "The learned potential PET-MAD began 18 scans and 40 guesses with the bonds half made, tried tops in 96 further arrangements of the spectators, and refined the lowest. DFT tried 2 of its lowest paths, and a lower one may exist. Moves between sites, of the spectators too, are taken to be faster than the step.", "known_errors": ["Against 15 barriers of small molecules on Ru, Rh, Ir and NiAl, derived from measurements (three are those of functionals that match molecular beams, one of them RPBE), the mean absolute error was 0.41 eV (46% of the mean size) in rev-vdW-DF2, 0.50 (55%) in r²SCAN+rVV10, 0.35 (39%) in optB88-vdW and 0.16 (18%) in RPBE. On average rev-vdW-DF2 put the 7 from the gas 0.56 eV (77%) too low, the 5 splittings on the surface 0.29 eV (31%) too low and the 3 recombinations 0.28 eV (22%) too high. In rev-vdW-DF2, 29 differences between them of over 0.2 eV (0.87 on average) were 58% off, and 86% had the right sign. So rev-vdW-DF2 missed our pass mark (0.2 eV and 25%, with differences under 50% off and 85% right in sign). RPBE met it. Trends between faces are barely tested. No measured case had a halogen, a precursor or a large ligand, or was on Mo or a silicide.", "That check is of clean faces. Among spectators only two values were checked, water's binding among O on Ru and CO's barrier to burning among O on Rh (with 0.44 of a layer, against the measured 0.5), and the mean absolute error was 0.18 eV (20% of the mean size) in rev-vdW-DF2, 0.33 (37%) in r²SCAN+rVV10, 0.18 (21%) in optB88-vdW and 0.27 (30%) in RPBE. These are too few for a pass.", "A lower arrangement may exist. A fragment that is no step's reactant has seldom had such a start.", "Of 161 random states and tops on covered faces, a search twice as long from another seed found one lower by over 0.1 eV for 29 (18%), by 1.12 eV at most, and only a higher one for 25. It found one for 1 of the 2 that had none.", "In 14 random cases with no spin in the narrower cells, VASP's r²SCAN+rVV10 gave the saddles' heights over their two ends within 0.008 eV of this program's on average (1.0% of their mean size), and 0.04 eV at worst."], "outcome": "The top is a saddle that was converged on DFT's forces, with a negative curvature along its mode. DFT relaxations from its two sides gave the structures before and after it. Those could stop at 0.05 eV/Å, so either may be a shelf and no true minimum.", "top_above_the_reactants_eV": {"covered": {"rev-vdW-DF2": 0.33, "r²SCAN+rVV10": 0.29, "optB88-vdW": 0.44, "RPBE": 0.43, "range": "0.15 eV, 40% of their mean size (0.15 eV without RPBE)"}, "clean": {"rev-vdW-DF2": 0.29, "r²SCAN+rVV10": 0.28, "optB88-vdW": 0.32, "RPBE": 0.31}}, "top_above_the_free_molecule_eV": {"covered": {"rev-vdW-DF2": -1.39, "r²SCAN+rVV10": -1.96, "optB88-vdW": -1.22, "RPBE": 1.7, "range": "3.66 eV, 233% of their mean size (0.74 eV without RPBE)", "signs": "differ, but only by RPBE's"}, "clean": {"rev-vdW-DF2": -2.11, "r²SCAN+rVV10": -2.53, "optB88-vdW": -1.98, "RPBE": -0.39}}, "rise_of_the_top_from_the_clean_face_eV": {"rev-vdW-DF2": 0.72, "r²SCAN+rVV10": 0.57, "optB88-vdW": 0.76, "RPBE": 2.09, "range": "1.52 eV, 147% of their mean size (0.19 eV without RPBE)", "signs": "agree"}, "rates": {"about": "By transition-state theory, at kT/h over the highest in free energy of the top and the two sides, with no tunnelling, diffusion or count of equivalent paths. Where two fragments meet, a constant is per site, and is to be multiplied by both coverages. The adsorbate's atoms vibrate harmonically on a rigid slab, with imaginary modes and those under 50 cm⁻¹ raised to that, which understates the entropy of what is loosely bound. They leave out the layer's own vibrations and the entropy of its arrangements. The products apart have no energy here, so no rise to them is counted.", "°C": [200, 300, 400], "forward": {"rev-vdW-DF2_zero_point_change_to_the_top_eV": -0.12, "rev-vdW-DF2_prefactor_over_the_top_at_300_°C_per_s": "6.7e+12", "log10_rate_constant_per_s": {"rev-vdW-DF2": [10.5, 11.0, 11.3], "r²SCAN+rVV10": [11.0, 11.4, 11.6], "optB88-vdW": [9.4, 10.1, 10.5], "RPBE": [9.5, 10.1, 10.5], "range": [1.6, 1.3, 1.1], "range_without_RPBE": [1.6, 1.3, 1.1]}}, "from_the_gas": {"about": "Of an ideal gas that is trapped at every collision, and then either leaves or takes this step, on 15 sites a nm². It assumes a free way to where the path begins, which may be a ready hole in the layer, so the real chance may be orders of magnitude lower.", "collisions_per_site_and_s_at_10_Pa": [9000.0, 8200.0, 7600.0], "log10_chance_per_collision_if_the_way_in_is_free": {"rev-vdW-DF2": [0.0, 0.0, 0.0], "r²SCAN+rVV10": [0.0, 0.0, 0.0], "optB88-vdW": [0.0, 0.0, 0.0], "RPBE": [-22.9, -19.8, -17.6], "range": [22.9, 19.8, 17.6], "range_without_RPBE": [0.0, 0.0, 0.0]}}}, "in_rev-vdW-DF2": {"apart": {"chd*": "C to 1 Rh (×4)", "H*": "H to 3 Rh"}, "along_the_path": {"before": {"eV_against_the_top_on_the_structures_mesh": -0.34, "parting_C7–H8_Å": 1.1, "bonded": "C to 1 Rh (×4)"}, "top": {"eV_against_the_top_on_the_structures_mesh": 0.0, "parting_C7–H8_Å": 1.31, "bonded": "C to 1 Rh (×5); H to 1 Rh"}, "after": {"eV_against_the_top_on_the_structures_mesh": -0.52, "parting_C7–H8_Å": 2.23, "bonded": "C to 1 Rh (×5); H to 3 Rh"}}, "at_the_top": {"bonds_to_the_slab_Å": {"C1–Rh(s)": [2.28], "C3–Rh(s)": [2.12], "C5–Rh(s)": [2.2], "C7–Rh(s)": [2.31], "H8–Rh(s)": [1.77], "C13–Rh(s)": [2.12]}, "own_bonds_Å": {"C1–C3": 1.46, "C3–C5": 1.46, "C5–C7": 1.47, "C7–H8": 1.31, "C7–C10": 1.52, "C1–C13": 1.43, "C10–C13": 1.51}, "bader_charge_e": -0.21, "bader_charges_e": {"C1": -0.1, "C3": -0.08, "C5": -0.09, "C7": -0.06, "C10": 0.06, "C13": -0.07}, "work_function_eV": {"the_layer_alone": 3.09, "with_it": 2.88}, "wavenumbers_cm-1": "245i 110 128 145 220 305 341 418 507 534 546 641 712 741 780 830 834 885 914 920 948 982 1053 1099 1115 1157 1176 1251 1285 1327 1352 1361 1390 1410 1528 2820 2947 2964 3020 3022 3053 3065", "to_the_nearest_spectators_Å": ["H9–H(l) 1.99", "H14–H(l) 2.12", "H4–N(l) 2.56"], "structure_Å": "C1 0.00 0.00 1.96; H2 -0.11 -1.09 2.11; C3 -1.22 0.80 1.98; H4 -2.11 0.35 2.43; C5 -1.08 2.25 2.03; H6 -1.96 2.82 2.32; C7 0.22 2.88 2.33; H8 0.80 3.51 1.33; H9 0.12 3.78 2.94; C10 1.33 1.96 2.81; H11 1.21 1.83 3.91; H12 2.31 2.43 2.65; C13 1.28 0.60 2.16; H14 2.10 -0.07 2.44; Rh(s) 1.09 0.58 0.04; Rh(s) -1.68 0.61 -0.08; Rh(s) -0.34 2.98 0.09; H(l) -0.66 5.40 3.79; H(l) 3.99 -0.86 2.99; N(l) -4.64 0.52 2.06"}}, "notes": ["Some of the clean face's values are from a cell of another width.", "On the clean face, the saddle's mode hardly changes the reacting C–H distance, so it's mainly another motion, such as a turn, a slide or an approach to the slab.", "In RPBE the reactant lies above the free molecule at this structure, so barriers and rates from that state mean little there."], "doubts": ["The barrier to getting through the layer from the gas has no estimate here, and may be what limits this step."], "run_times": ["a search for a fragment's layers with the learned potential PET-MAD (220 atoms): 6,507 s on 16 vCPUs (AMD EPYC).", "anneals by molecular dynamics, and relaxations with a learned potential, and not DFT (160 atoms): 91 s on one shared H100.", "relaxations with a learned potential, and not DFT (160 atoms): 2 s on one shared H100.", "rev-vdW-DF2 relaxation of a slab in our DFT code, 4 runs (160 atoms): 304 to 665 s each on 16 vCPUs (AMD EPYC).", "rev-vdW-DF2 single point on a slab in our DFT code, with a search for lower electronic states, 3 runs (160 to 174 atoms): 145 to 3,540 s each on 16 vCPUs (AMD EPYC, Intel Xeon).", "a search for a fragment's poses with the learned potential PET-MAD (114 atoms): 579 s on 16 vCPUs (AMD EPYC).", "a search for a step's saddles with the learned potential PET-MAD, 2 runs (114 to 174 atoms): 779 to 3,539 s each on 16 vCPUs (AMD EPYC, Intel Xeon).", "a search for a fragment's poses among spectators with the learned potential PET-MAD (174 atoms): 1,088 s on 16 vCPUs (AMD EPYC).", "rev-vdW-DF2 search for a saddle and its ends in our DFT code, with the learned potential PET-MAD choosing the steps (174 atoms): 1,767 s on 16 vCPUs (Intel Xeon).", "r²SCAN+rVV10 single point on a slab in our DFT code, with a search for lower electronic states, 2 runs (160 to 174 atoms): 426 to 625 s each on 16 vCPUs (AMD EPYC, Intel Xeon).", "optB88-vdW single point on a slab in our DFT code, with a search for lower electronic states, 2 runs (160 to 174 atoms): 118 to 123 s each on 16 vCPUs (AMD EPYC).", "RPBE single point on a slab in our DFT code, with a search for lower electronic states, 2 runs (160 to 174 atoms): 129 to 175 s each on 16 vCPUs (AMD EPYC, Intel Xeon).", "rev-vdW-DF2 force constants of an adsorbate by finite differences in our DFT code, 3 runs (174 atoms): 827 to 1,420 s each on 16 vCPUs (AMD EPYC, Intel Xeon)."]}